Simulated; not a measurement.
{"series": "Mn adatoms at steps of Mg", "what_changes": "the step", "about": "These values are gathered from the members' own records, and the series may have further members that aren't given here. A pair of members is compared in the methods that have both. The methods disagree on it if two put it in opposite orders, each by more than any stated margin, and it's otherwise too close to tell if one is within that margin. Signs are counted likewise. A percentage is null where the mean size is within the margin. Agreement between methods doesn't show that they're right.", "quantities": [{"quantity": "barrier for hopping along the step's foot, in eV", "methods_and_checks": ["Plane-wave PAW in the DFT code. Sites and paths were searched on a learned potential that was corrected to each member's first method, and were converged in every semilocal one, while any hybrid's values are single points. The steps lie only four to six rows apart, and wider terraces weren't tried. That, the slab's thinness and its k-mesh can each move a small value by a large part of itself. A barrier for hopping is the highest saddle on the lowest route that was found from the adatom's lowest site to a copy of it, less that site's energy. Against 5 measured barriers along steps, r²SCAN+rVV10's median error is 35% (0.27 eV), and against 10 measured Ehrlich–Schwoebel barriers it is 0.15 eV (120% of their mean size), with 0.68 eV the worst. PBEsol's are 39% and 136%, and RPBE's 30% and 98%. Always guessing the median measured value would err by 18% and 0.05 eV (44%), so both miss our marks. It was noticed afterwards that one measured descent probably counts from a trap at the step's brink. Counted so, r²SCAN+rVV10's median error falls to 0.10 eV (85%), which still misses. Real steps have kinks, at which descent can be easier."], "members": [{"member": "a B step (with a triangular microfacet) of Mg(0001)", "note": "Its own record lists a doubt.", "r²SCAN+rVV10": 0.171, "PBEsol": 0.188, "RPBE": 0.177}, {"member": "an A step (with a square microfacet) of Mg(0001)", "note": "Its own record lists a doubt, and the adatom is only metastable on the surface.", "r²SCAN+rVV10": 0.35, "PBEsol": 0.365, "RPBE": 0.326}], "agreement": {"margin": 0.02, "all methods": {"on_each_member's_sign": {"agree": 2, "disagree": 0}, "on_each_pair's_order": {"agree": 1, "disagree": 0}}, "PBEsol against r²SCAN+rVV10": {"on_each_member's_sign": {"agree": 2, "disagree": 0}, "on_each_pair's_order": {"agree": 1, "disagree": 0}, "mean_difference": 0.016, "mean_absolute_difference_as_percent_of_the_mean_size": 6.1, "mean_absolute_difference_in_changes_between_members_as_percent_of_their_mean_size": 1.1}, "RPBE against r²SCAN+rVV10": {"on_each_member's_sign": {"agree": 2, "disagree": 0}, "on_each_pair's_order": {"agree": 1, "disagree": 0}, "mean_difference": -0.009, "mean_absolute_difference_as_percent_of_the_mean_size": 5.8, "mean_absolute_difference_in_changes_between_members_as_percent_of_their_mean_size": 16.8}}}, {"quantity": "Ehrlich–Schwoebel barrier, by a hop, in eV", "methods_and_checks": ["Plane-wave PAW in the DFT code. Sites and paths were searched on a learned potential that was corrected to each member's first method, and were converged in every semilocal one, while any hybrid's values are single points. The steps lie only four to six rows apart, and wider terraces weren't tried. That, the slab's thinness and its k-mesh can each move a small value by a large part of itself. An Ehrlich–Schwoebel barrier is the descent's saddle less that of the terrace's hop. Against 5 measured barriers along steps, r²SCAN+rVV10's median error is 35% (0.27 eV), and against 10 measured Ehrlich–Schwoebel barriers it is 0.15 eV (120% of their mean size), with 0.68 eV the worst. PBEsol's are 39% and 136%, and RPBE's 30% and 98%. Always guessing the median measured value would err by 18% and 0.05 eV (44%), so both miss our marks. It was noticed afterwards that one measured descent probably counts from a trap at the step's brink. Counted so, r²SCAN+rVV10's median error falls to 0.10 eV (85%), which still misses. Real steps have kinks, at which descent can be easier."], "members": [{"member": "a B step (with a triangular microfacet) of Mg(0001)", "note": "Its own record lists a doubt.", "r²SCAN+rVV10": 0.238, "PBEsol": 0.274, "RPBE": 0.144}, {"member": "an A step (with a square microfacet) of Mg(0001)", "note": "Its own record lists a doubt, and the adatom is only metastable on the surface.", "r²SCAN+rVV10": 0.236, "PBEsol": 0.26, "RPBE": 0.118}], "agreement": {"margin": 0.02, "all methods": {"on_each_member's_sign": {"agree": 2, "disagree": 0}, "on_each_pair's_order": {"agree": 0, "disagree": 0, "too_close_to_tell": 1}}, "PBEsol against r²SCAN+rVV10": {"on_each_member's_sign": {"agree": 2, "disagree": 0}, "on_each_pair's_order": {"agree": 0, "disagree": 0, "too_close_to_tell": 1}, "mean_difference": 0.03, "mean_absolute_difference_as_percent_of_the_mean_size": 12.7, "mean_absolute_difference_in_changes_between_members_as_percent_of_their_mean_size": null}, "RPBE against r²SCAN+rVV10": {"on_each_member's_sign": {"agree": 2, "disagree": 0}, "on_each_pair's_order": {"agree": 0, "disagree": 0, "too_close_to_tell": 1}, "mean_difference": -0.106, "mean_absolute_difference_as_percent_of_the_mean_size": 44.7, "mean_absolute_difference_in_changes_between_members_as_percent_of_their_mean_size": null}}}, {"quantity": "Ehrlich–Schwoebel barrier, by exchange, in eV", "methods_and_checks": ["Plane-wave PAW in the DFT code. Sites and paths were searched on a learned potential that was corrected to each member's first method, and were converged in every semilocal one, while any hybrid's values are single points. The steps lie only four to six rows apart, and wider terraces weren't tried. That, the slab's thinness and its k-mesh can each move a small value by a large part of itself. An Ehrlich–Schwoebel barrier is the descent's saddle less that of the terrace's hop. Against 5 measured barriers along steps, r²SCAN+rVV10's median error is 35% (0.27 eV), and against 10 measured Ehrlich–Schwoebel barriers it is 0.15 eV (120% of their mean size), with 0.68 eV the worst. PBEsol's are 39% and 136%, and RPBE's 30% and 98%. Always guessing the median measured value would err by 18% and 0.05 eV (44%), so both miss our marks. It was noticed afterwards that one measured descent probably counts from a trap at the step's brink. Counted so, r²SCAN+rVV10's median error falls to 0.10 eV (85%), which still misses. Real steps have kinks, at which descent can be easier."], "members": [{"member": "a B step (with a triangular microfacet) of Mg(0001)", "note": "Its own record lists a doubt.", "r²SCAN+rVV10": -0.006, "PBEsol": 0.0, "RPBE": 0.002}, {"member": "an A step (with a square microfacet) of Mg(0001)", "note": "Its own record lists a doubt, and the adatom is only metastable on the surface.", "r²SCAN+rVV10": -0.051, "PBEsol": 0.009, "RPBE": -0.084}], "agreement": {"margin": 0.02, "all methods": {"on_each_member's_sign": {"agree": 0, "disagree": 0, "too_close_to_tell": 2}, "on_each_pair's_order": {"agree": 0, "disagree": 0, "too_close_to_tell": 1}}, "PBEsol against r²SCAN+rVV10": {"on_each_member's_sign": {"agree": 0, "disagree": 0, "too_close_to_tell": 2}, "on_each_pair's_order": {"agree": 0, "disagree": 0, "too_close_to_tell": 1}, "mean_difference": 0.033, "mean_absolute_difference_as_percent_of_the_mean_size": 115.8, "mean_absolute_difference_in_changes_between_members_as_percent_of_their_mean_size": 120.0}, "RPBE against r²SCAN+rVV10": {"on_each_member's_sign": {"agree": 1, "disagree": 0, "too_close_to_tell": 1}, "on_each_pair's_order": {"agree": 1, "disagree": 0}, "mean_difference": -0.0125, "mean_absolute_difference_as_percent_of_the_mean_size": 71.9, "mean_absolute_difference_in_changes_between_members_as_percent_of_their_mean_size": 91.1}}}, {"quantity": "energy at the step's foot, from the terrace, in eV", "methods_and_checks": ["Plane-wave PAW in the DFT code. Sites and paths were searched on a learned potential that was corrected to each member's first method, and were converged in every semilocal one, while any hybrid's values are single points. The steps lie only four to six rows apart, and wider terraces weren't tried. That, the slab's thinness and its k-mesh can each move a small value by a large part of itself. It is negative where the step's foot binds the adatom more strongly than the terrace does. It wasn't checked against measurements."], "members": [{"member": "a B step (with a triangular microfacet) of Mg(0001)", "note": "Its own record lists a doubt.", "r²SCAN+rVV10": -0.815, "PBEsol": -0.871, "RPBE": -0.738}, {"member": "an A step (with a square microfacet) of Mg(0001)", "note": "Its own record lists a doubt, and the adatom is only metastable on the surface.", "r²SCAN+rVV10": -0.857, "PBEsol": -0.892, "RPBE": -0.777}], "agreement": {"margin": 0.02, "all methods": {"on_each_member's_sign": {"agree": 2, "disagree": 0}, "on_each_pair's_order": {"agree": 1, "disagree": 0}}, "PBEsol against r²SCAN+rVV10": {"on_each_member's_sign": {"agree": 2, "disagree": 0}, "on_each_pair's_order": {"agree": 1, "disagree": 0}, "mean_difference": -0.0455, "mean_absolute_difference_as_percent_of_the_mean_size": 5.4, "mean_absolute_difference_in_changes_between_members_as_percent_of_their_mean_size": 50.0}, "RPBE against r²SCAN+rVV10": {"on_each_member's_sign": {"agree": 2, "disagree": 0}, "on_each_pair's_order": {"agree": 1, "disagree": 0}, "mean_difference": 0.0785, "mean_absolute_difference_as_percent_of_the_mean_size": 9.4, "mean_absolute_difference_in_changes_between_members_as_percent_of_their_mean_size": 7.1}}}, {"quantity": "adsorption energy at the step's foot, in eV", "methods_and_checks": ["Plane-wave PAW in the DFT code. Sites and paths were searched on a learned potential that was corrected to each member's first method, and were converged in every semilocal one, while any hybrid's values are single points. The steps lie only four to six rows apart, and wider terraces weren't tried. That, the slab's thinness and its k-mesh can each move a small value by a large part of itself. An adsorption energy is from the clean slab and the free atom, and is negative where the atom binds. Against 26 measured adsorption energies of metal atoms, nearly all on metals, r²SCAN+rVV10's median error is 26% (0.53 eV; always guessing the measured median gives 15%), and it binds too strongly in 21. That misses our mark of 10%."], "members": [{"member": "a B step (with a triangular microfacet) of Mg(0001)", "note": "Its own record lists a doubt.", "r²SCAN+rVV10": -2.258, "PBEsol": -2.542, "RPBE": -1.911}, {"member": "an A step (with a square microfacet) of Mg(0001)", "note": "Its own record lists a doubt, and the adatom is only metastable on the surface.", "r²SCAN+rVV10": -2.326, "PBEsol": -2.588, "RPBE": -1.965}], "agreement": {"margin": 0.02, "all methods": {"on_each_member's_sign": {"agree": 2, "disagree": 0}, "on_each_pair's_order": {"agree": 1, "disagree": 0}}, "PBEsol against r²SCAN+rVV10": {"on_each_member's_sign": {"agree": 2, "disagree": 0}, "on_each_pair's_order": {"agree": 1, "disagree": 0}, "mean_difference": -0.273, "mean_absolute_difference_as_percent_of_the_mean_size": 11.9, "mean_absolute_difference_in_changes_between_members_as_percent_of_their_mean_size": 32.4}, "RPBE against r²SCAN+rVV10": {"on_each_member's_sign": {"agree": 2, "disagree": 0}, "on_each_pair's_order": {"agree": 1, "disagree": 0}, "mean_difference": 0.354, "mean_absolute_difference_as_percent_of_the_mean_size": 15.4, "mean_absolute_difference_in_changes_between_members_as_percent_of_their_mean_size": 20.6}}}]}